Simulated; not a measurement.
{"formula": "Cs2In2Cl5", "space_group": "Imma", "property": "Bader charges", "method": {"name": "r²SCAN+rVV10, with Bader's analysis of the density", "program": "our DFT code", "known_error": "In our tests on over 100 crystals, our DFT code's and VASP's mean charges of an element differed by 0.01 e in the median, and by about 0.3 e at most, in perchlorates, where our DFT code's match a calculation with all the electrons."}, "notes": ["Sites are numbered by element in the order of the structure's list, and are given only where an element's atoms differ by 0.05 e or more.", "A Bader charge is not an oxidation state: in a salt it's usually smaller, and in an alloy it also counts how the atoms share the space.", "Our own script averages the atoms' charges, and gives any maximum of the density on a bond between two like atoms of a non-metal or metalloid to those atoms.", "Electrons between the atoms, as in an electride, count as an atom's unless the density has a maximum there."], "values": {"mean_charges_e": {"Cs": 0.88, "In": 0.98, "Cl": -0.75}, "charges_of_unlike_sites_e": {"In1": 1.27, "In2": 0.7, "Cl1": -0.76, "Cl2": -0.71, "Cl3": -0.77}, "mean_basin_volumes_Å3": {"Cs": 40.8, "In": 28.5, "Cl": 33.3}}, "structure": {"cell": {"a": 7.479, "b": 22.562, "c": 7.338}, "sites": [["Cs", "8h", 0, 0.1193, 0.4831], ["In", "4a", 0, 0, 0], ["In", "4e", 0, 0.25, 0.966], ["Cl", "4c", 0.25, 0.25, 0.25], ["Cl", "8g", 0.25, 0.0004, 0.25], ["Cl", "8h", 0, 0.1215, 0.9946]], "relaxed_in": "r²SCAN+rVV10", "starting_structure": "a calculated one from the Alexandria database"}, "ground_state": {"method": "r²SCAN+rVV10", "program": "our DFT code", "energy_above_hull_meV_per_atom": 90, "magnetic_order": "none"}, "notes_on_the_results": {"notes": ["The remaining notes are on the crystal's structure and ground state.", "The crystal's relaxation began in space group Ima2 with 18 atoms in the primitive cell, and ended within 0.03 Å of the higher symmetry of space group Imma."]}, "run_times": {"this_property": ["Our DFT code, r²SCAN+rVV10 single point with Bader charges (18 atoms, 147 k-points): 41 s on 16 vCPUs (Intel Xeon)."]}}